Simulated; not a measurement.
{"formula": "Ba2Mo2F11", "space_group": "P3_2", "property": "electric field gradients and quadrupole couplings", "method": {"name": "r²SCAN+U (U = 2.7 eV on Mo)", "program": "dft", "known_error": "In our tests on 74 crystals, none a known magnet or with a U, 83 quadrupole couplings lay typically 10% from the measured ones, but small ones can be far off, and in four salts with nearly degenerate d orbitals Fe's Mössbauer splittings were mostly 1.6 to 3 times too large."}, "notes": ["The gradients are for atoms at rest. Vzz is the tensor's principal value of largest size. A coupling is the size of eQVzz/h, for the isotope's tabulated quadrupole moment Q (Stone, IAEA, INDC(NDS)-0833, 2021). A site's number counts its element's sites in the structure's order.", "The gradients are those of the magnetic state, whose order, uneven filling of the orbitals or slight distortion can give a site a gradient or an asymmetry that the structure's symmetry forbids. Where it makes a site's atoms differ, the largest is given. An NQR line leaves out the hyperfine field of that order, which would split it.", "The remaining notes are on the crystal's structure and ground state.", "The gap in r²SCAN+U may be too narrow, but a U on Mo or W can also open a gap in a crystal that is really a metal.", "r²SCAN+U can choose the wrong magnetic order, or give one to a crystal that really has none."], "caution": "Some of these results are doubtful; see the notes after them.", "structure": {"cell": {"a": 7.46, "c": 15.318}, "sites": [["Ba", "3a", 0.208, 0.2305, 0], ["Ba", "3a", 0.1409, 0.6434, 0.8142], ["Mo", "3a", 0.0514, 0.2731, 0.2346], ["Mo", "3a", 0.4895, 0.3065, 0.7493], ["F", "3a", 0.0206, 0.3403, 0.9045], ["F", "3a", -0.0169, 0.3877, 0.4118], ["F", "3a", 0.0934, 0.7462, 0.0698], ["F", "3a", 0.0764, 0.115, 0.5369], ["F", "3a", 0.2188, 0.5812, 0.269], ["F", "3a", 0.0385, 0.6979, 0.4989], ["F", "3a", 0.1447, 0.1904, 0.3441], ["F", "3a", 0.4734, 0.2818, 0.8743], ["F", "3a", 0.3781, 0.0222, 0.4425], ["F", "3a", 0.4374, 0.2572, 0.6174], ["F", "3a", 0.5932, 0.2301, 0.0609]], "relaxed_in": "r²SCAN+U (U = 2.7 eV on Mo)", "starting_structure": "a calculated one from the Materials Project"}, "values": {"sites": {"Ba1": {"Vzz_1e21_V_per_m2": -10.8, "asymmetry": 0.98, "isotope": "137Ba", "quadrupole_coupling_size_MHz": 61.5, "highest_NQR_line_MHz": 35.3}, "Ba2": {"Vzz_1e21_V_per_m2": -22.6, "asymmetry": 0.2, "Vzz_axis": "towards a neighbouring F", "isotope": "137Ba", "quadrupole_coupling_size_MHz": 129, "highest_NQR_line_MHz": 65.0}, "Mo1": {"Vzz_1e21_V_per_m2": -4.28, "asymmetry": 0.5, "isotope": "95Mo", "quadrupole_coupling_size_MHz": 2.28, "highest_NQR_line_MHz": 0.654}, "Mo2": {"Vzz_1e21_V_per_m2": -16.3, "asymmetry": 0.32, "isotope": "95Mo", "quadrupole_coupling_size_MHz": 8.68, "highest_NQR_line_MHz": 2.55}, "F1": {"Vzz_1e21_V_per_m2": -1.62, "asymmetry": 0.57}, "F2": {"Vzz_1e21_V_per_m2": 9.71, "asymmetry": 0.3}, "F3": {"Vzz_1e21_V_per_m2": 8.97, "asymmetry": 0.57}, "F4": {"Vzz_1e21_V_per_m2": 6.83, "asymmetry": 0.33}, "F5": {"Vzz_1e21_V_per_m2": 6.72, "asymmetry": 0.03}, "F6": {"Vzz_1e21_V_per_m2": 8.28, "asymmetry": 0.18}, "F7": {"Vzz_1e21_V_per_m2": 8.58, "asymmetry": 0.46}, "F8": {"Vzz_1e21_V_per_m2": 9.0, "asymmetry": 0.55}, "F9": {"Vzz_1e21_V_per_m2": 9.05, "asymmetry": 0.54}, "F10": {"Vzz_1e21_V_per_m2": 9.22, "asymmetry": 0.69}, "F11": {"Vzz_1e21_V_per_m2": 9.41, "asymmetry": 0.25}}}, "ground_state": {"method": "r²SCAN+U", "program": "dft", "energy_above_hull_meV_per_atom": 105, "magnetic_order": "ferromagnetic", "kind_of_order_is_decided_in_this_method": false}, "notes_on_the_results": {"notes": ["Where the asymmetry is near 1, Vzz's sign and axis say little.", "The remaining notes are on the crystal's structure and ground state.", "The crystal's relaxation moved far from the starting structure.", "Another structure of this formula, one from the Materials Project in space group P3_2 too but with its atoms arranged differently, lies 29 meV per atom below the crystal.", "The magnetic order is undecided, since the lowest states are too close to rank with confidence.", "The electrons with a U may settle in several states, and this is the lowest that a search found in this cell."]}, "run_times": {"this_property": ["r²SCAN+U single point with electric field gradients (45 atoms, 72 k-points, spin-polarised): 81 s on 16 vCPUs (AMD EPYC)."]}}